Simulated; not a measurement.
{"formula": "Ba2InSbSe5", "space_group": "Cmc2_1", "property": "point defect", "of": {"defect": "Se vacancy", "site": ["Se", "4a", 0, 0.2836, 0.0252]}, "method": {"name": "DD-RSH-CAM supercell at one k-point, with the atoms held where r²SCAN+rVV10 left them after a search in PBEsol, and corrected for its size", "program": "VASP 6.6.1, with our DFT code for the band gap and the permittivities, and pydefect 0.10.1 for the correction", "known_error": "Seven anion vacancies' levels were 0.2 eV from measured ones on average."}, "notes": ["VASP then ran DD-RSH-CAM on four of the defect's structures and on the perfect cell, with the atoms held. Those are the states that were stable in r²SCAN or might become so, and the hybrid hasn't tested any other charge. The valence-band top is the perfect cell's highest level, moved by r²SCAN's step from its k-point to the true top, and the gap of 1.7 eV is DD-RSH-CAM's by our DFT code. These values leave out spin–orbit coupling, which narrows the ground state's gap by 0.03 eV. DD-RSH-CAM's share of exact exchange falls from 100% at short range to 13% at long range, which is the inverse of the crystal's electronic permittivity, and is half way between at 0.4 Å.", "The remaining notes are on the crystal's structure and ground state.", "Without spin–orbit coupling, a narrow gap in r²SCAN+rVV10 of a compound of Sb, Te, Hg or Tl can be too wide as well as too narrow."], "caution": "Some of these results are doubtful; see the notes after them.", "structure": {"cell": {"a": 4.304, "b": 19.022, "c": 13.157}, "sites": [["Ba", "4a", 0, 0.1134, 0], ["Ba", "4a", 0, 0.1297, 0.3788], ["In", "4a", 0, 0.4393, 0.2418], ["Sb", "4a", 0, 0.218, 0.6658], ["Se", "4a", 0, 0.0439, 0.6306], ["Se", "4a", 0, 0.2836, 0.0252], ["Se", "4a", 0, 0.3104, 0.3213], ["Se", "4a", 0, 0.3545, 0.687], ["Se", "4a", 0, 0.4963, 0.9121]], "relaxed_in": "r²SCAN+rVV10", "starting_structure": "a measured one from the Crystallography Open Database"}, "values": {"host_band_gap_eV": 1.71, "stable_charges": null, "transition_levels": [{"charges": "+2/0", "above_valence_band_eV": null, "below_conduction_band_eV": null}]}, "ground_state": {"method": "r²SCAN+rVV10", "program": "our DFT code", "energy_above_hull_meV_per_atom": 0, "magnetic_order": "none"}, "notes_on_the_results": {"notes": ["By its imaginary polar vibration the perfect crystal would distort at 0 K, and these numbers are for the undistorted form.", "Charges from +2 to 0 were calculated, in a supercell of 54 atoms whose images lie 11.5 Å apart. There, at one mean-value k-point, away from Γ, VASP relaxed eight defect structures with PBEsol, and then, with r²SCAN+rVV10, the best at each charge that the defect held. A relaxation stops, often at its first step in the second functional, once it is predicted to gain under 4 meV more in the first or 8 meV in the second, and that gain is counted. One that runs out of steps may have up to 50 meV left. The size correction (after Kumagai and Oba) uses a static permittivity taken as 15 to over 200 by axis. In our DFT code's perturbation theory with r²SCAN a polar vibration is imaginary, at 38i cm⁻¹, so the crystal has no static permittivity of its own, and that vibration is taken as real and very soft. Of three sites it is on the one that is lowest at a charge of +2, by 0.50 and 1.11 eV in PBEsol. Its other charges were started only there, and on another site its levels may differ. Of the five sites that Se has, only three were calculated.", "As the Fermi level rises through the gap, the defect's charge seems to go from +2 to 0. (+2/0) isn't settled: at a charge of +1, the study in r²SCAN, with self-interaction taken out, traps its electron, and the hybrid binds it less than that study does, and by under 0.6 eV if at all, on a structure from that study. Whatever that state's energy, the charges +2 and 0 cross 1.35 eV above the valence-band top and 0.36 eV below the conduction-band bottom. The charge of 0 may not be stable at all, since the state at a charge of +1 may lie lower. No negative state was found to be stable in the gap.", "Counting from the valence-band top, the study from r²SCAN+rVV10's energies, in HSE06's gap of 1.5 eV, has (+2/0) at 0.95 eV. That puts (+2/0) 0.52 eV below HSE06's conduction-band bottom.", "At a charge of +2, its 2 nearest Sb (at first 2.84 Å away) move by under 0.05 Å on average, and its 3 nearest Ba (at first 3.25 to 3.33 Å away) move about 0.05 Å outwards. At a charge of 0, its 2 nearest Sb (at first 2.84 Å away) move about 0.25 Å inwards, and its 3 nearest Ba (at first 3.25 to 3.33 Å away) move by under 0.05 Å on average.", "At a charge of +2, DD-RSH-CAM leaves a force of 0.8 eV/Å, net of any in the perfect cell, on an atom, so that state might gain up to some tenths of an eV by relaxing.", "No run was made at a negative charge, since the search stops where PBEsol shows no level of the defect's own for more electrons, so such a state isn't ruled out.", "These further numbers aren't settled. A state at a charge of +1 isn't counted, since a carrier is bound less than in r²SCAN with its self-interaction taken out. If it is counted, then by DD-RSH-CAM's own states, at +2, +1 and 0, the metastable (+2/+1) lies 0.21 eV below the conduction-band bottom.", "The study in r²SCAN has these doubts, which the hybrid hasn't tested. A separate search, for the crystal's doping limits, found this defect lower, with a formation energy at the valence-band top of 4.09 eV at a charge of −2, though perhaps on another site. So a stable charge or a level may be missing or wrong here."]}, "run_times": {"this_property": ["Our DFT code, r²SCAN DFPT permittivity and Born charges with their ground state (18 atoms, 40 k-points, further k-points of its own for the field's response): 2.2 min on 16 vCPUs (AMD EPYC).", "Our DFT code, RPA@r²SCAN dielectric matrix at one q-point with its ground state (18 atoms, 3 k-points, 2,247 empty bands, 100 eV screening cutoff): 1.9 min on 16 vCPUs (AMD EPYC).", "Our DFT code, DD-RSH-CAM single point (18 atoms, 40 k-points): 6.2 min on 32 vCPUs (AMD EPYC).", "Our DFT code, DD-RSH-CAM's screened stand-in single point with band energies (18 atoms, 40 k-points, bands at 2 k-points): 8.8 min on 32 vCPUs (AMD EPYC).", "Our DFT code, r²SCAN single point, 2 runs (18 atoms): 50 s (20 k-points) and 2.4 min (80 k-points) on 4 vCPUs (Intel Xeon).", "Our DFT code, r²SCAN single point with band energies, 2 runs (18 atoms, 20 k-points): 12 s (bands at 21 k-points) and 18 s (bands at 49 k-points) on 16 vCPUs (AMD EPYC).", "Our DFT code, r²SCAN single point with band energies (18 atoms, 20 k-points, bands at 17 k-points): 2.0 min on 4 vCPUs (Intel Xeon).", "Our DFT code, HSE06 single point with band energies (18 atoms, 40 k-points, bands at 2 k-points): 6.8 min on 32 vCPUs (AMD EPYC).", "Our DFT code, r²SCAN single point with band energies (18 atoms, 60 k-points, bands at 4 k-points): 43 s on 4 vCPUs (AMD EPYC).", "Our DFT code, r²SCAN DFPT Γ-point phonons, permittivity and Born charges with their ground state (18 atoms, 40 k-points, further k-points of its own for the field's response): 3.2 min on 16 vCPUs (AMD EPYC).", "Our DFT code, r²SCAN DFPT Γ-point phonons with their ground state (18 atoms, 120 k-points): 3.2 min on 16 vCPUs (AMD EPYC).", "pydefect, finite-size charge corrections, 16 runs: 3 to 6 s each on 4 vCPUs, summing to 67 s.", "Its runs, timed or not, include those on the perfect crystal, and the semilocal search for the defect's structures."]}}